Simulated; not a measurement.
{"formula": "Cd6NiO8", "space_group": "Fm-3m", "property": "relaxed structure and formation energy", "method": {"name": "r²SCAN+U (U = 2.4 eV on Ni)", "program": "dft", "known_error": "On oxides and halides with a U in our tests, it missed measured formation enthalpies by 0.03 eV per atom and volumes by 1% on average. Its competing phases and elements may have used any of our builds. Put on one zero, their energies agreed within 0.13 meV per atom in nine of ten, but about one magnetic run in fifty ended in another state."}, "notes": ["A learned potential took the relaxation's first steps, and DFT finished it. No distortion of lower symmetry was looked for, except any that an order of spins or orbitals brings, so the crystal may be unstable against one.", "The hull is built from a list of measured and predicted phases of these elements, in the same method. Most of those were relaxed by a learned potential and then loosely by DFT, which in a few left the potential's cell as it was.", "The energies of the metals with a U, and of O₂, F₂ and Cl₂, each have a shift that is fitted to measured formation enthalpies.", "A label such as O1 counts that element's sites, in the structure's order.", "The formation energy is relative to hcp Cd, Ni's fitted energy and O₂'s fitted energy.", "Our list of phases has no other structure of this formula, so none was compared.", "In a compound of low-spin Fe, Co or Ni without moments, the gap in r²SCAN+U can be too wide as well as too narrow."], "values": {"formation_energy_eV_per_atom": -1.205, "energy_above_hull_meV_per_atom": 26, "band_gap_eV": 0.8, "gap_is_direct": true, "least_direct_gap_eV": 0.8, "density_g_per_cm3": 7.27, "volume_Å3_per_atom": 13.11, "magnetic_order": "none", "dimensions_of_bonding": 3, "is_polar": false, "nearest_neighbours_Å": {"Ni–O": 1.91, "Cd–O": 2.31}, "neighbours": {"Cd": "6 O (2 at 2.31 and 4 at 2.34 Å) [CdO₆ octahedron, angles 70 to 110°]", "Ni": "6 O at 1.91 Å [NiO₆ octahedron]", "O1": "6 Cd at 2.31 Å", "O2": "1 Ni at 1.91 Å and 4 Cd at 2.34 Å"}, "shortest_distances_of_other_pairs_Å": {"Cd–Cd": 3.26, "Cd–Ni": 3.26}, "lowest_mixture_of_other_formulas": [{"formula": "CdO", "space_group": "Fm-3m", "share_of_atoms": 0.8, "formation_energy_eV_per_atom": -1.331, "structure_is_from": "the Materials Project"}, {"formula": "Ni7O8", "space_group": "Fm-3m", "share_of_atoms": 0.143, "formation_energy_eV_per_atom": -1.166, "structure_is_from": "our own calculations"}, {"formula": "O2", "share_of_atoms": 0.057}], "energy_above_that_mixture_meV_per_atom": 26}, "structure": {"cell": {"a": 9.232}, "sites": [["Cd", "24d", 0, 0.25, 0.25], ["Ni", "4a", 0, 0, 0], ["O", "8c", 0.25, 0.25, 0.25], ["O", "24e", 0.2068, 0, 0]], "relaxed_in": "r²SCAN+U (U = 2.4 eV on Ni)", "before_relaxation": {"source": "a calculated one from the Open Quantum Materials Database", "space_group": "Fm-3m", "cell": {"a": 9.25}, "sites": [["Cd", "24d", 0, 0.25, 0.25], ["Ni", "4a", 0, 0, 0], ["O", "8c", 0.25, 0.25, 0.25], ["O", "24e", 0.2069, 0, 0]]}}, "notes_on_the_results": {"notes": ["Through its 6 O, Cd shares edges with 8 Cd and 2 Ni, and corners with 6 Cd (Cd–O–Cd 160 to 180°). Through its 6 O, Ni shares edges with 12 Cd.", "The relaxed crystal is itself among the listed phases, one built by analogy.", "No lower state came from starting with parallel spins.", "Occupations of the d shells' natural orbitals, out of 1 for each spin, with U = 2.4 eV on Ni: Ni, 1.00 × 3, 0.53 × 2 in both spins.", "The band gap is direct, at Γ."]}, "run_times": {"relaxation_and_ground_state": ["The learned potential PET-OMat, first guess at the structure, which DFT may not use (15 atoms): 14 s on 4 vCPUs (Intel Xeon).", "r²SCAN+U single point, 5 runs (15 atoms): from 10 s (4×4×4 k-mesh, light settings) to 27 s (4×4×4 k-mesh, spin-polarised) on 4 vCPUs (Intel Xeon), summing to 88 s.", "r²SCAN+U relaxation (15 atoms, 5×5×5 k-mesh, 5 steps): 13 s on 4 vCPUs (Intel Xeon).", "r²SCAN+U single point with band energies, 2 runs (15 atoms, 6×6×6 k-mesh): 6 s (bands at 2 k-points) and 7 s (bands at 29 k-points) on 4 vCPUs (AMD EPYC).", "Together these used 8.5 vCPU-minutes."]}}